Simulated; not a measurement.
{"formula": "Co(SO4)F", "space_group": "P-1", "property": "dielectric response", "method": {"name": "r²SCAN+U (U = 2.3 eV on Co) finite displacements for the vibrations and the Born charges, by forces and Berry phases, and HSE06 perturbation theory for the electronic permittivity, at 0 K, in its magnetic order", "program": "dft", "known_error": "In our tests of this method on magnetic insulators in which HSE06 gave a value, most of them with a U, the electronic permittivity was typically 5% from the measured one (12 crystals, whose mean errors reached 10%), and the static one typically 7% (15, many measured at room temperature, whose mean errors reached 21%)."}, "notes": ["Perturbation theory here doesn't take r²SCAN with spin, so the electronic permittivity is HSE06's, on the same structure.", "The indices and the reflectance, at normal incidence, hold well below the gap and above the vibrations, and the polarisability is by Clausius and Mossotti's relation. A single permittivity is a mean over directions, and the single index and the reflectance follow from the mean electronic permittivity. The principal indices are listed lowest first, and the birefringence is their spread.", "Tensors have x along a and y in the plane of a and b, and a Born tensor is that of the atom at its site's listed position, with a row for each direction of the field. An element's sites are numbered in the structure's order.", "The listed frequencies are harmonic, at Γ and transverse, with each degenerate set given once. Stability away from Γ wasn't calculated.", "The remaining notes are on the crystal's structure and ground state.", "In our tests on oxides, the gap in r²SCAN with a U missed measured ones by 0.5 eV on average, and was about as often too wide as too narrow.", "r²SCAN+U can choose the wrong magnetic order, or give one to a crystal that really has none."], "caution": "Some of these results are doubtful; see the notes after them.", "values": {"static_permittivity": 9.84, "electronic_permittivity": 3.53, "ionic_permittivity": 6.31, "refractive_index": 1.88, "principal_refractive_indices": [1.813, 1.887, 1.935], "birefringence": 0.121, "reflectance_below_the_gap": 0.093, "electronic_polarisability_Å3_per_formula_unit": 9.18, "static_permittivity_tensor": [[10.2, 1.39, -0.37], [1.39, 9.57, 0.79], [-0.37, 0.79, 9.72]], "electronic_permittivity_tensor": [[3.62, 0.16, -0.01], [0.16, 3.46, 0.14], [-0.01, 0.14, 3.51]], "born_charges_e": [{"site": "Co1", "mean": 4.09, "tensor": [[5.08, 0.01, 0.44], [-0.07, 2.87, -0.19], [0.03, 0.69, 4.32]]}, {"site": "Co2", "mean": 4.02, "tensor": [[2.85, 0.2, 0.3], [0.21, 4.89, -0.38], [-0.55, 0.15, 4.32]]}, {"site": "S", "mean": 4.95, "tensor": [[5.17, 0.63, -1.03], [0.71, 4.76, 1.36], [0.78, -0.81, 4.91]]}, {"site": "O1", "mean": -1.97, "tensor": [[-1.07, 0.07, 0.1], [0.05, -3.01, -1.57], [-0.06, -1.02, -1.82]]}, {"site": "O2", "mean": -1.91, "tensor": [[-2.78, -0.55, -0.91], [-0.56, -1.19, -0.42], [-1.31, -0.3, -1.77]]}, {"site": "O3", "mean": -1.97, "tensor": [[-3.03, 0.32, 1.58], [0.33, -1.09, -0.35], [0.95, -0.08, -1.8]]}, {"site": "O4", "mean": -1.83, "tensor": [[-1.35, -0.69, 0.45], [-0.71, -2.43, 0.69], [0.4, 1.23, -1.7]]}, {"site": "F", "mean": -1.32, "tensor": [[-0.89, 0.12, -0.56], [0.11, -0.93, 0.58], [-0.51, 0.57, -2.14]]}], "infrared_active_frequencies_cm-1": [124, 125, 180, 213, 227, 232, 238, 257, 316, 337, 396, 426, 501, 523, 572, 603, 659, 1000, 1025, 1079, 1105], "permittivity_that_each_adds": [0.05, 0.03, 0.11, 0.73, 1.53, 0.04, 0.17, 1.38, 0.43, 0.26, 0.05, 0.01, 0.41, 0.1, 0.05, 0.02, 0.02, 0.21, 0.14, 0.26, 0.31], "other_optical_frequencies_cm-1": [65, 104, 139, 157, 231, 254, 265, 286, 402, 411, 483, 588, 595, 640, 1004, 1033, 1070, 1156], "highest_polar_longitudinal_frequency_cm-1": 1253}, "structure": {"cell": {"a": 5.144, "b": 5.161, "c": 7.474, "alpha": 66.29, "beta": 67.67, "gamma": 81.61}, "sites": [["Co", "1a", 0, 0, 0], ["Co", "1g", 0, 0.5, 0.5], ["S", "2i", 0.3328, 0.0806, 0.2503], ["O", "2i", 0.2647, 0.2184, 0.4002], ["O", "2i", 0.1299, 0.1756, 0.1382], ["O", "2i", 0.3814, 0.8361, 0.9018], ["O", "2i", 0.3176, 0.7691, 0.3615], ["F", "2i", 0.0823, 0.3375, 0.749]], "relaxed_in": "r²SCAN+U (U = 2.3 eV on Co)", "starting_structure": "a calculated one from the Open Quantum Materials Database"}, "ground_state": {"method": "r²SCAN+U", "program": "dft", "energy_above_hull_meV_per_atom": 32, "magnetic_order": "antiferromagnetic", "kind_of_order_is_decided_in_this_method": false}, "notes_on_the_results": {"notes": ["Of the 6.31 that the ions add to the mean permittivity, 1.53 comes from the vibration at 227 cm⁻¹ (kinetic energy 60% Co and 30% O), 1.38 from that at 257 cm⁻¹ (55% Co, 34% O and 11% S) and 0.73 from that at 213 cm⁻¹ (48% Co, 35% O and 12% F). The lowest vibration that adds 0.1 or more is at 180 cm⁻¹ (59% O and 34% Co), and adds 0.11. The polar vibrations' mean frequency, weighted by what each adds and taken over inverse squares, is 273 cm⁻¹. That leaves out those under 180 cm⁻¹, which together add only 0.08.", "The lowest optical vibration's kinetic energy is 82% O and 12% S, and the highest one's 57% O and 41% S.", "Where the gap without exact exchange is narrow or closed, as it is here, HSE06's electronic permittivity can be far off.", "The structure's symmetry forbids piezoelectricity.", "For comparison, the crystal was relaxed again and calculated wholly in PBEsol, with a U of 3.32 eV on Co. Its volume there is 0.7% larger. Its gap on the k-mesh is then 0.92 eV. That gives a mean electronic permittivity of 5.39 and a static one of 13.3, with the lowest vibration at 64 cm⁻¹. That relaxation, and any run in PBEsol with phonons or Berry phases, count in this record's times, but not in its values.", "The remaining notes are on the crystal's structure and ground state.", "The crystal's relaxation moved far from the starting structure.", "The crystal's structure is within 0.1 Å of space group C2/c."]}, "run_times": {"this_property": ["r²SCAN+U finite-difference Γ-point phonons with their ground state (28 atoms, 80 k-points, spin-polarised): 33 min on 16 vCPUs (AMD EPYC).", "r²SCAN+U single point with Berry-phase polarisation, 43 runs (28 atoms, 180 k-points, spin-polarised): 35 s to 2.1 min each on 16 vCPUs (AMD EPYC), summing to 69 min.", "HSE06 single point (28 atoms, 24 k-points, spin-polarised): 18 min on 16 vCPUs (AMD EPYC).", "HSE06 DFPT permittivity and Born charges with their ground state (28 atoms, 24 k-points, further k-points of its own for the field's response, spin-polarised): 6.8 min on 32 vCPUs (AMD EPYC).", "PBEsol+U single point, 3 runs (28 atoms, spin-polarised): from 12 s (48 k-points) to 34 s (192 k-points) on 16 vCPUs (AMD EPYC), summing to 60 s.", "PBEsol+U search for the lowest filling of the orbitals (28 atoms, 8 k-points, spin-polarised, light settings): 91 s on 4 vCPUs (AMD EPYC).", "PBEsol+U relaxation, 2 runs (28 atoms, spin-polarised): 24 s (120 k-points, 2 steps) and 43 s (64 k-points, 9 steps) on 16 vCPUs (AMD EPYC).", "PBEsol+U single point with band energies, 2 runs (28 atoms, 120 k-points, spin-polarised): 22 s (bands at 7 k-points) and 46 s (bands at 197 k-points) on 16 vCPUs (AMD EPYC).", "PBEsol+U DFPT Γ-point phonons, permittivity and Born charges with their ground state (28 atoms, 80 k-points, 96-point k-mesh for the field's response in a reduced basis, spin-polarised): 4.2 h on 16 vCPUs (AMD EPYC).", "Together these used 103 vCPU-hours."]}}